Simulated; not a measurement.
{"formula": "Nb5Ru6Ga", "space_group": "C2/m", "property": "relaxed structure and formation energy", "method": {"name": "r²SCAN", "program": "dft", "known_error": "On alloys and other crystals with few anions or none in our tests, it missed measured formation enthalpies by 0.05 eV per atom and volumes by 1.5% on average. Its competing phases and elements may have used any of our builds. Put on one zero, their energies agreed within 0.13 meV per atom in nine of ten, but about one magnetic run in fifty ended in another state."}, "notes": ["A learned potential took the relaxation's first steps, and DFT finished it. No distortion of lower symmetry was looked for, except any that an order of spins or orbitals brings, so the crystal may be unstable against one.", "The hull is built from a list of measured and predicted phases of these elements, in the same method. Most of those were relaxed by a learned potential and then loosely by DFT, which in a few left the potential's cell as it was.", "In our tests the cohesive energies of 22 transition metals missed by 0.4 eV per atom on average, and a compound carries its elements' errors in proportion.", "The states at the Fermi level are averaged over about 0.1 eV.", "A label such as Nb1 counts that element's sites, in the structure's order.", "The formation energy is relative to bcc Nb, hcp Ru and α-Ga.", "Our list of phases has no other structure of this formula, so none was compared."], "values": {"formation_energy_eV_per_atom": -0.341, "energy_above_hull_meV_per_atom": 60, "cohesive_energy_eV_per_atom": 6.41, "band_gap_eV": 0.0, "states_at_fermi_level_per_eV_per_atom": 0.72, "unenhanced_sommerfeld_coefficient_mJ_per_K2_per_mol_of_atoms": 1.69, "density_g_per_cm3": 10.26, "volume_Å3_per_atom": 15.38, "magnetic_order": "none", "dimensions_of_bonding": 3, "is_polar": false, "nearest_neighbours_Å": {"Nb–Ru": 2.64, "Ru–Ga": 2.64}, "neighbours": {"Nb1": "8 Ru (4 at 2.64 and 4 at 2.69 Å), 2 Ga at 3.05 Å and 4 Nb (2 at 3.22 and 2 at 3.26 Å)", "Nb2": "8 Ru at 2.69 to 2.80 Å and 6 Nb at 2.92 to 3.36 Å", "Nb3": "8 Ru at 2.66 to 2.87 Å, 4 Nb (1 at 2.92, 2 at 3.05 and 1 at 3.36 Å) and 2 Ga at 3.12 and 3.20 Å", "Ru1": "6 Nb (2 at 2.69, 2 at 2.72 and 2 at 2.80 Å), 2 Ga at 2.70 Å and 6 Ru at 3.03 to 3.11 Å", "Ru2": "1 Ga at 2.64 Å, 7 Nb at 2.64 to 2.87 Å and 5 Ru at 3.04 to 3.11 Å", "Ga": "8 Ru (4 at 2.64 and 4 at 2.70 Å) and 6 Nb (2 at 3.05, 2 at 3.12 and 2 at 3.20 Å)"}, "lowest_mixture_of_other_formulas": [{"formula": "NbRu", "space_group": "Immm", "share_of_atoms": 0.667, "formation_energy_eV_per_atom": -0.309, "structure_is_by_analogy": true}, {"formula": "Ru2NbGa", "space_group": "Fm-3m", "share_of_atoms": 0.333, "formation_energy_eV_per_atom": -0.587, "structure_is_from": "the Materials Project"}], "energy_above_that_mixture_meV_per_atom": 60}, "structure": {"cell": {"a": 14.095, "b": 6.095, "c": 4.449, "beta": 104.96}, "sites": [["Nb", "2a", 0, 0, 0], ["Nb", "4i", 0.1731, 0, 0.6491], ["Nb", "4i", 0.3351, 0, 0.3519], ["Ru", "4h", 0, 0.2486, 0.5], ["Ru", "8j", 0.1582, 0.2505, 0.1333], ["Ga", "2b", 0, 0.5, 0]], "relaxed_in": "r²SCAN", "before_relaxation": {"source": "a calculated one from the Alexandria database", "space_group": "C2/m", "cell": {"a": 14.225, "b": 6.125, "c": 4.495, "beta": 105.04}, "sites": [["Nb", "2a", 0, 0, 0], ["Nb", "4i", 0.1724, 0, 0.6499], ["Nb", "4i", 0.3335, 0, 0.3511], ["Ru", "4h", 0, 0.2496, 0.5], ["Ru", "8j", 0.1585, 0.2513, 0.1346], ["Ga", "2b", 0, 0.5, 0]]}}, "notes_on_the_results": {"notes": ["No lower state came from starting with parallel or opposed spins."]}, "run_times": {"relaxation_and_ground_state": ["The learned potential PET-MAD, first guess at the structure, which DFT may not use (12 atoms): 17 s on 4 vCPUs (AMD EPYC).", "r²SCAN single point, 3 runs (12 atoms): from 7 s (168 k-points, light settings) to 22 s (48 k-points, spin-polarised) on 4 vCPUs, summing to 47 s.", "r²SCAN single point, 9 runs: from 7 s (12 atoms, 168 k-points, spin-polarised, light settings) to 33 s (24 atoms, 96 k-points, spin-polarised, light settings) on 16 vCPUs, summing to 2.4 min.", "r²SCAN relaxation, 2 runs (12 atoms): 10 s (192 k-points, 7 steps) and 33 s (540 k-points, 5 steps) on 16 vCPUs.", "r²SCAN single point with band energies (12 atoms, 224 k-points, bands at 338 k-points): 22 s on 16 vCPUs (Intel Xeon).", "Together these used 60 vCPU-minutes."]}}